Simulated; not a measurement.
{"formula": "CoAl2Se4", "space_group": "R-3m", "property": "Bader charges", "method": {"name": "r²SCAN+rVV10, with Bader's analysis of the density", "program": "our DFT code", "known_error": "In our tests on over 100 crystals, our DFT code's and VASP's mean charges of an element differed by 0.01 e in the median, and by about 0.3 e at most, in perchlorates, where our DFT code's match a calculation with all the electrons."}, "notes": ["Sites are numbered by element in the order of the structure's list, and are given only where an element's atoms differ by 0.05 e or more.", "A Bader charge is not an oxidation state: in a salt it's usually smaller, and in an alloy it also counts how the atoms share the space.", "Our own script averages the atoms' charges, and gives any maximum of the density on a bond between two like atoms of a non-metal or metalloid to those atoms.", "The remaining notes are on the crystal's structure and ground state.", "Without a U, the gap in r²SCAN+rVV10 of a compound with moments on an open d shell can be several times too narrow.", "r²SCAN+rVV10 can choose the wrong magnetic order, or give one to a crystal that really has none.", "r²SCAN puts the magnetic metals Cr, Fe and Co too low in energy beside many of their compounds, so this crystal's energy above the hull may be too high."], "caution": "The crystal's structure or ground state is in some doubt; see the notes after the results.", "values": {"mean_charges_e": {"Co": 0.89, "Al": 2.19, "Se": -1.32}, "charges_of_unlike_sites_e": {"Se1": -1.5, "Se2": -1.15}, "mean_basin_volumes_Å3": {"Co": 11.6, "Al": 6.5, "Se": 33.8}}, "structure": {"cell": {"a": 3.796, "c": 38.435}, "sites": [["Co", "3a", 0, 0, 0], ["Al", "6c", 0, 0, 0.2388], ["Se", "6c", 0, 0, 0.1229], ["Se", "6c", 0, 0, 0.2989]], "relaxed_in": "r²SCAN+rVV10", "starting_structure": "a calculated one from the Alexandria database"}, "ground_state": {"method": "r²SCAN+rVV10", "program": "our DFT code", "energy_above_hull_meV_per_atom": 42, "magnetic_order": "antiferromagnetic", "kind_of_order_is_decided_in_this_method": false}, "repeats": [{"of": "Bader's analysis", "report": ["The program critic2 divided VASP's r²SCAN+rVV10 density of our DFT code's structure among the atoms by Bader's method.", "Bader charges, in e, as each element's mean: Co +0.89, Al +2.15 and Se −1.30.", "Where an element's atoms differ, their charges by site are: Se1 −1.47 and Se2 −1.13."]}], "notes_on_the_results": {"notes": ["The remaining notes are on the crystal's structure and ground state.", "The magnetic order is undecided, since the states that were compared may fill their orbitals differently.", "In its magnetic order, a distortion strains the crystal by up to 0.5% and shifts atoms by up to 0.02 Å, which is averaged out in the structure that is given."]}, "run_times": {"this_property": ["Our DFT code, r²SCAN+rVV10 single point with Bader charges (28 atoms, 75 k-points, spin-polarised): 1.7 min on 16 vCPUs (AMD EPYC)."]}}